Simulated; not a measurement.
{"title": "Re dissolved in hexagonal NbN", "series": ["Guests in hexagonal NbN, between the sites", "Guests in hexagonal NbN, on the Nb site", "Re in conducting nitrides, between the sites", "Re in conducting nitrides, on a metal's site"], "method": "Plane-wave PAW DFT in our DFT code, in a neutral periodic cell of the ideal crystal, of fixed size, at 0 K, with no zero-point energy or spin–orbit coupling. The learned potential PET-OMat-S 1.0 proposed starting structures, and gives none of the values. r²SCAN relaxed them with quicker settings: a 2×2×2 k-mesh, a smearing of 0.2 eV, coarser grids, larger cores for a host's late metals, and plane waves that fade out around 390 eV. r²SCAN's energies are single points at those structures, on a 6×6×6 mesh (interpolated from a coarser one) with that cutoff at 510 eV and a search for lower electronic and magnetic states, and are extrapolated from a smearing of 0.1 eV to none. PBEsol, RPBE and optB86b-vdW gave single points on the coarse mesh, with spin only where r²SCAN has moments and with those structures stretched to each one's own lattice, and take r²SCAN's correction for the mesh.", "definitions": "A solution energy is that of putting one guest atom in the crystal, and is positive where that costs energy. The guest comes from hexagonal close-packed Re. A removed host atom goes to a reservoir at either of two limits. Each is where the host meets that pure element (body-centred cubic Nb; N₂ gas) or, if that comes first, where the other element's vacancies cost nothing. Each method has its own limits, which are named as in r²SCAN. These are outer bounds, which ignore antisites, the host's other compounds and any that the guest would form. A relaxation volume is by how much the defect would swell the crystal at a fixed shape (which the bulk modulus also assumes), from the cell's pressure. The strain energy is roughly what that swelling would take off the solution energy, and hasn't been taken off. A route's highest saddle includes the making of any vacancy, and so is its activation energy in equilibrium, along its easiest direction. Routes and sites that aren't listed aren't compared, and may be lower.", "known_errors": "These solution energies haven't been checked against measurements. Interstitials' barriers in compounds haven't been checked against measurements. In compounds, activation energies were on average 51% off the measured ones, and 9 of 10 were too high. That misses our mark for the values. In tests, a final mesh 1.6 times as dense moved 9 solution energies by 0.03 eV on average (0.9% of their size, and 0.06 eV at most). Cells of twice the size moved 15 solution energies by 0.05 eV on average (1.4% of their size, and 0.19 eV at most). VASP in our DFT code's place moved 9 solution energies by 0.01 eV on average (0.3% of their size, and 0.03 eV at most).", "host": {"name": "hexagonal NbN", "structure": "WC type", "space_group": "P-6m2 (187)", "r²SCAN lattice constants, Å": [2.953, 2.953, 2.876], "r²SCAN bulk modulus, GPa": 332, "supercell": "128 sites, at least 11.5 Å from their images", "formation energy, eV per atom": {"r²SCAN": -1.33, "PBEsol": -1.33, "RPBE": -0.95, "optB86b-vdW": -1.34}, "r²SCAN mean Bader charges, e": {"Nb": 1.59, "N": -1.59}, "r²SCAN chemical potentials, in eV from the pure elements'": {"Nb-rich": {"Nb": 0.0, "N": -2.66}, "N-rich": {"Nb": -2.66, "N": 0.0}}}, "sites": {"on the Nb site": {"solution energy, eV": {"against pure Nb": {"r²SCAN": 2.86, "PBEsol": 2.71, "RPBE": 2.69, "optB86b-vdW": 2.74}, "Nb-rich": {"r²SCAN": 2.86, "PBEsol": 2.71, "RPBE": 2.69, "optB86b-vdW": 2.74}, "N-rich": {"r²SCAN": 0.2, "PBEsol": 0.05, "RPBE": 0.78, "optB86b-vdW": 0.07}}, "agreement": "r²SCAN, PBEsol, RPBE and optB86b-vdW put its value against pure Nb from 2.69 to 2.86 eV, a spread of 6% of r²SCAN's value.", "in r²SCAN": {"guest's nearest atoms' distances, Å": {"N": [2.19, 2.19, 2.19, 2.19, 2.19, 2.19]}, "guest's Bader charge, e": 1.08, "guest's Bader volume, Å³": 13.4, "guest's moment, μB": 0.0, "relaxation volume, Å³": -2.3, "those distances in the perfect crystal, Å": {"N": [2.23, 2.23, 2.23, 2.23, 2.23, 2.23], "Nb": [2.88, 2.88]}, "guest's distance from the site, Å": 0.0, "largest move of a host atom, Å": 0.04, "strain energy of the fixed cell, eV": 0.0, "atoms around the guest (x y z from it, Å)": "N 0.00 1.68 -1.40; N -1.45 -0.84 1.40; N 1.45 -0.84 1.40; N 0.00 1.68 1.40; N 1.45 -0.84 -1.41; N -1.45 -0.84 -1.41; Nb 0.00 0.00 2.87; Nb 0.00 0.00 -2.87; Nb 2.94 0.00 0.00; Nb 1.47 2.55 0.00; Nb 1.47 -2.55 0.00; Nb -1.47 2.55 0.00; Nb -1.47 -2.55 0.00; Nb -2.94 0.00 0.00"}}, "added, as an interstitial": {"solution energy, eV": {"r²SCAN": 12.31, "PBEsol": 12.38, "RPBE": 11.68, "optB86b-vdW": 12.14}, "agreement": "r²SCAN, PBEsol, RPBE and optB86b-vdW put it from 11.68 to 12.38 eV, a spread of 6% of r²SCAN's value.", "in r²SCAN": {"form": "The guest lies off the sites, 1.34 Å from the nearest.", "guest's nearest atoms' distances, Å": {"N": [1.83, 2.08, 2.09], "Nb": [2.36, 2.36]}, "guest's Bader charge, e": -0.01, "guest's Bader volume, Å³": 13.3, "guest's moment, μB": 0.0, "relaxation volume, Å³": 25.8, "atoms around the guest (x y z from it, Å)": "N 1.75 0.53 0.00; N -1.98 0.62 0.00; N -0.41 -2.05 0.00; Nb -0.46 1.68 1.59; Nb -0.46 1.68 -1.59; Nb 1.28 -1.24 1.58; Nb 1.28 -1.24 -1.58; Nb -1.87 -1.11 1.48; Nb -1.87 -1.11 -1.48; N 1.20 0.65 2.92; N 1.20 0.65 -2.92; N -0.35 3.24 0.00; N 2.69 -1.99 0.00; Nb 2.72 1.50 1.47; Nb 2.72 1.50 -1.47", "strain energy of the fixed cell, eV": 0.5}}}, "compared": {"Nb-rich": {"lowest of these sites": {"r²SCAN": "Nb site", "PBEsol": "Nb site", "RPBE": "Nb site", "optB86b-vdW": "Nb site"}, "each route's highest saddle over the guest on its lowest site, eV": {"as an interstitial": {"r²SCAN": 11.13, "PBEsol": 11.26, "RPBE": 10.43, "optB86b-vdW": 10.92}, "by Nb vacancies": {"r²SCAN": 6.69, "PBEsol": 6.73, "RPBE": 5.94, "optB86b-vdW": 6.69}}, "lowest of these routes": {"r²SCAN": "by Nb vacancies", "PBEsol": "by Nb vacancies", "RPBE": "by Nb vacancies", "optB86b-vdW": "by Nb vacancies"}}, "N-rich": {"lowest of these sites": {"r²SCAN": "Nb site", "PBEsol": "Nb site", "RPBE": "Nb site", "optB86b-vdW": "Nb site"}, "each route's highest saddle over the guest on its lowest site, eV": {"as an interstitial": {"r²SCAN": 13.78, "PBEsol": 13.92, "RPBE": 12.34, "optB86b-vdW": 13.59}, "by Nb vacancies": {"r²SCAN": 4.04, "PBEsol": 4.07, "RPBE": 4.03, "optB86b-vdW": 4.02}}, "lowest of these routes": {"r²SCAN": "by Nb vacancies", "PBEsol": "by Nb vacancies", "RPBE": "by Nb vacancies", "optB86b-vdW": "by Nb vacancies"}}}, "run_times": ["r²SCAN relaxation of the perfect supercell, in our DFT code (128 atoms): 78 s on 16 vCPUs (AMD EPYC).", "r²SCAN single points at the full cutoff, on the fine mesh with a search for lower electronic states, and on the coarse mesh, in our DFT code (128 atoms): 542 s on 16 vCPUs (AMD EPYC).", "single points in PBEsol, RPBE, optB86b-vdW, in our DFT code (128 atoms): 111 s on 8 vCPUs (AMD EPYC).", "relaxations of a reference crystal or molecule in each functional, in our DFT code, 8 runs (1 to 2 atoms): 7 to 19 s each on 8 vCPUs (AMD EPYC).", "a search for single sites' forms with the learned potential PET-OMat-S 1.0, which only proposes structures (128 atoms): 58 s on 4 vCPUs (Intel Xeon).", "r²SCAN relaxations of one site, in our DFT code (128 atoms): 215 s on 8 vCPUs (AMD EPYC 9755).", "r²SCAN single points at the full cutoff, on the fine mesh with a search for lower electronic states, and on the coarse mesh, in our DFT code, 5 runs (128 to 129 atoms): 31 to 44 s each on one H100.", "single points in PBEsol, RPBE, optB86b-vdW, in our DFT code, 2 runs (128 to 129 atoms): 13 to 23 s each on one H100.", "a search for forms and paths with the learned potential PET-OMat-S 1.0, which only proposes structures (129 atoms): 1,303 s on 8 vCPUs (Intel Xeon).", "a stretch of the search for the lowest path, which is many r²SCAN relaxations and elastic bands, in our DFT code (129 atoms): 544 s on one H100."]}